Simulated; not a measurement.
{"formula": "PrGdCl3", "space_group": "C2/m", "property": "magnetic ground state among collinear orders", "method": {"name": "r²SCAN+rVV10", "program": "our DFT code", "known_error": "On compounds whose moments are Gd's in our tests, it told rightly whether a magnet has a net moment or is an antiferromagnet in 74 of 88, and gave a net moment to 14 of the 68 antiferromagnets. Its competing phases and elements may have used any of our builds. Put on one zero, their energies agreed within 0.13 meV per atom in nine of ten, but about one magnetic run in fifty ended in another state."}, "notes": ["The moments are spins alone, and a site's is that within a sphere whose radius is about 0.4 of its atom's shortest bond.", "Pr is calculated as trivalent, with its 4f electrons held in the core, so their moment and levels are left out. Its PAW file is pslibrary's, regenerated with an added f projector that was set by agreement with VASP."], "caution": "Some of these results are doubtful; see the notes after them.", "structure": {"cell": {"a": 15.37, "b": 3.95, "c": 10.354, "beta": 117.67}, "sites": [["Pr", "4i", 0.1367, 0, 0.2923], ["Gd", "4i", 0.4059, 0, 0.0532], ["Cl", "4i", 0.0557, 0, 0.7389], ["Cl", "4i", 0.2306, 0, 0.1137], ["Cl", "4i", 0.3452, 0, 0.487]], "relaxed_in": "r²SCAN+rVV10", "starting_structure": "a calculated one from the Open Quantum Materials Database"}, "values": {"magnetic_order_without_the_4f_moments_of_Pr": "antiferromagnetic", "kind_of_order_is_decided_in_this_method": true, "net_moment_without_the_4f_moments_of_Pr_μB_per_formula_unit": 0.0, "site_moments_without_the_4f_moments_of_Pr_μB": {"Gd": [7.19, -7.19]}, "list_of_orders": [{"order": "the ground state's order (spins opposed in all of the Gd–Gd pairs at 3.40 Å, none at 3.93 Å, all at 4.87 Å and all at 8.45 Å)", "energy_meV_per_magnetic_atom": -41}, {"order": "spins opposed in all of the Gd–Gd pairs at 3.40 Å, none at 3.93 Å, all at 4.87 Å and none at 8.45 Å", "energy_meV_per_magnetic_atom": -41}, {"order": "spins opposed in all of the Gd–Gd pairs at 3.40 Å, none at 3.93 Å, none at 4.87 Å and none at 8.45 Å", "energy_meV_per_magnetic_atom": -40}, {"order": "spins opposed in all of the Gd–Gd pairs at 3.40 Å, none at 3.93 Å, none at 4.87 Å and all at 8.45 Å", "energy_meV_per_magnetic_atom": -40}, {"order": "parallel spins", "energy_meV_per_magnetic_atom": 0}]}, "ground_state": {"method": "r²SCAN+rVV10", "program": "our DFT code", "energy_above_hull_meV_per_atom": 0}, "notes_on_the_results": {"notes": ["By their coarse meshes of k-points, the list's energies can be several meV off.", "Spins are opposed in all of the Gd–Gd pairs at 3.54 Å and in none at 3.95 Å. The spins form alternating (100) layers, 2.6 to 4.2 Å apart.", "This is the lowest state found from 12 collinear starts. The list's distances and energies, per Gd, are from rougher runs with fewer k-points, on the structure relaxed from parallel spins. With the two compared states relaxed and with the full k-points, this state lies 58 meV per Gd below parallel spins. The list leaves out further states, from −21 up.", "At its size, the gap in r²SCAN+rVV10 is typically 20 to 40% too narrow, by our tests, and can be under half the real one."]}}